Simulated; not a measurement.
{"formula": "Zr3CSbN", "space_group": "P-3m1", "property": "electric field gradients and quadrupole couplings", "method": {"name": "r²SCAN", "program": "dft", "known_error": "In our tests on 74 crystals, 83 quadrupole couplings of various elements lay typically 10% from the measured ones, and within 25% four times in five, though small ones can be far off."}, "notes": ["The gradients are for atoms at rest. Vzz is the tensor's principal value of largest size. A coupling is the size of eQVzz/h, for the isotope's tabulated quadrupole moment Q (Stone, IAEA, INDC(NDS)-0833, 2021). A site's number counts its element's sites in the structure's order.", "Spin–orbit coupling is left out, which can move the gradients at and beside Sb. In our tests it moved some heavy elements' by next to nothing, and Bi's in Bi₂Se₃ by over half."], "caution": "Some of these results are doubtful; see the notes after them.", "structure": {"cell": {"a": 3.385, "c": 19.225}, "sites": [["Zr", "1a", 0, 0, 0], ["Zr", "1b", 0, 0, 0.5], ["Zr", "2d", "1/3", "2/3", 0.1286], ["Zr", "2d", "1/3", "2/3", 0.3664], ["C", "2d", "1/3", "2/3", 0.5726], ["Sb", "2c", 0, 0, 0.2463], ["N", "2d", "1/3", "2/3", 0.9331]], "relaxed_in": "r²SCAN", "starting_structure": "a calculated one from the Open Quantum Materials Database"}, "values": {"sites": {"Zr1": {"Vzz_1e21_V_per_m2": 1.62, "asymmetry": 0.0, "isotope": "91Zr", "quadrupole_coupling_size_MHz": 6.91, "highest_NQR_line_MHz": 2.07}, "Zr2": {"Vzz_1e21_V_per_m2": null}, "Zr3": {"Vzz_1e21_V_per_m2": 2.84, "asymmetry": 0.0, "isotope": "91Zr", "quadrupole_coupling_size_MHz": 12.1, "highest_NQR_line_MHz": 3.63}, "Zr4": {"Vzz_1e21_V_per_m2": 3.83, "asymmetry": 0.0, "isotope": "91Zr", "quadrupole_coupling_size_MHz": 16.3, "highest_NQR_line_MHz": 4.88}, "C": {"Vzz_1e21_V_per_m2": 0.4, "asymmetry": 0.0}, "Sb": {"Vzz_1e21_V_per_m2": -19.4, "asymmetry": 0.0, "Vzz_axis": "along c", "isotope": "121Sb", "quadrupole_coupling_size_MHz": 255, "highest_NQR_line_MHz": 76.6}, "N": {"Vzz_1e21_V_per_m2": -0.39, "asymmetry": 0.0, "isotope": "14N", "quadrupole_coupling_size_MHz": 0.193, "highest_NQR_line_MHz": 0.145}}}, "ground_state": {"method": "r²SCAN", "program": "dft", "energy_above_hull_meV_per_atom": 115, "magnetic_order": "none"}, "notes_on_the_results": {"notes": ["In 10²¹ V/m², Vzz comes out as +0.01 (asymmetry 0.00) at Zr2. That isn't given as a value, since it changes much with the k-points.", "By Löwdin's projections, Sb's p orbital along the axis of Vzz holds 1.33 electrons, and the two across it 1.12 each on average. These counts move charge from anions to cations, so they compare only between sites with like neighbours, and to about 0.03 electron. In our tests such counts followed large changes of a gradient, but not always those of about 10%.", "At Zr1, Zr3, Zr4, C and N, a coarser mesh of k-points may change the gradient by up to a quarter, or by 0.04 × 10²¹ V/m² where it is small."]}, "run_times": {"this_property": ["r²SCAN single point with electric field gradients (12 atoms, 1,444 k-points): 7 s on 16 vCPUs (AMD EPYC).", "r²SCAN single point with electric field gradients (12 atoms, 450 k-points): 21 s on 4 vCPUs (Intel Xeon).", "r²SCAN single point (12 atoms, 450 k-points): 31 s on 4 vCPUs (Intel Xeon).", "Together these used 5.3 vCPU-minutes."]}}